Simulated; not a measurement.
{"formula": "CaGe4O9", "space_group": "C2", "property": "point defect", "of": {"defect": "Al on Ge's site", "site": ["Ge", "4c", 0.2249, 0.286, 0.3173]}, "method": {"name": "r²SCAN supercell at one k-point, searched from several starting structures in PBEsol, relaxed in VASP, given its energies by single points in our DFT code, corrected for its size, and set against HSE06's band edges", "program": "VASP 6.6.1 for the supercells' structures, with our DFT code for their energies, our DFT code for the band edges and the permittivity, and pydefect 0.10.1 for the correction", "known_error": "Twenty-four acceptors' levels were 0.26 eV from measured ones on average, and mostly too deep; formation energies were 0.5 eV off for Schottky and Frenkel pairs, nearly all in halides, and a like calculation of neutral oxygen vacancies was 0.8 eV off. All those tests but the oxygen vacancies' had VASP's energies for the supercells, and not our DFT code's. The cells weren't relaxed again in our DFT code, which would usually change the energies only slightly. A capture's relaxation and emission peak are more sensitive to that."}, "notes": ["This Al has no valence electron left to give once the defect's charge is −1, so at +1 the further holes are on the host's atoms. Only the nearest neighbours are listed, so longer bonds may be left out. HSE06 often makes so wide a gap too narrow, by a few tenths of an eV or, in the widest, by over 2 eV, so levels may lie further from one edge or both than is given, and one just inside the true gap may be missed. The edges' error also passes into the formation energies of charged states, and of those with a shallow or localised carrier.", "The remaining notes are on the crystal's structure and ground state.", "The gap in r²SCAN is typically 20 to 30% too narrow, by our tests."], "caution": "Some of these results are doubtful; see the notes after them.", "structure": {"cell": {"a": 7.208, "b": 11.119, "c": 4.715, "beta": 116.13}, "sites": [["Ca", "2a", 0, 0, 0], ["Ge", "2a", 0, 0.6865, 0], ["Ge", "2b", 0, 0.5105, 0.5], ["Ge", "4c", 0.2249, 0.286, 0.3173], ["O", "2a", 0, 0.2295, 0], ["O", "4c", 0.1051, 0.8168, 0.8467], ["O", "4c", 0.1441, 0.5718, 0.8755], ["O", "4c", 0.2017, 0.4211, 0.4918], ["O", "4c", 0.2218, 0.6731, 0.4023]], "relaxed_in": "r²SCAN", "starting_structure": "a calculated one from the Open Quantum Materials Database"}, "values": {"host_band_gap_eV": 5.17, "stable_charges": [0, -1], "further_charges_may_be_stable": true, "transition_levels": [{"charges": "0/-1", "above_valence_band_eV": 1.23, "below_conduction_band_eV": 3.93}], "formation_energy_with_fermi_level_at_valence_band_top_eV": {"0": 2.44, "-1": 3.67}, "formation_energy_with_fermi_level_in_mid_gap_eV": 1.09, "growth_for_these_energies": {"favours_the_defect": "most", "chemical_potentials_from_elements_at_0_K_eV": {"Al": -6.93, "Ge": -3.25}, "in_equilibrium_with": ["the phases into which the crystal would decompose, in its place", "O₂ gas at 1000 K and 1 bar", "solid GeO₂ from the Materials Project", "solid CaGe₂O₅ from the Materials Project", "solid Ca₃Al₂Ge₃O₁₂ from the Materials Project"]}, "unpaired_electrons": {"0": 1, "-1": 0}, "capture_of_a_carrier": {"charge_before": 0, "captures": "electron", "zero_phonon_line_eV": 3.93, "relaxation_energy_eV": 1.28, "mean_phonon_energy_meV": 61, "huang_rhys_factor": 21.0, "classical_barrier_to_nonradiative_capture_eV": 1.38, "emission_peak_if_radiative_eV": 2.65, "emission_width_at_300_K_eV": 0.72}}, "ground_state": {"method": "r²SCAN", "program": "our DFT code", "energy_above_hull_meV_per_atom": 27, "magnetic_order": "none"}, "notes_on_the_results": {"notes": ["Charges from +1 to −1 were calculated, in a supercell of 70 atoms whose images lie 10.1 Å apart. There, at one mean-value k-point, away from Γ, VASP relaxed eleven defect structures with PBEsol, and then, with r²SCAN, the best at each charge that the defect held. A relaxation stops, often at its first step in the second functional, once it is predicted to gain under 4 meV more in the first or 8 meV in the second, and that gain is counted. One that runs out of steps may have up to 50 meV left. The size correction (after Kumagai and Oba) uses a static permittivity of 11.2 to 12.0 by axis. Of three sites it is on the one that is lowest at a charge of −1, by 0.21 and 0.21 eV in PBEsol. Its other charges were started only there, and on another site its levels may differ.", "Aligned by the mean electrostatic potential, HSE06's valence-band top lies 0.84 eV below r²SCAN's, and its conduction-band bottom 0.33 eV above r²SCAN's, whose gap is 4.00 eV with the supercell's settings. Unless it is said below, a deep level stays put while those edges move, so its depth changes by that edge's shift.", "The formation energies and levels are from single points in our DFT code with r²SCAN, at the same k-point, on the structures that VASP relaxed: the perfect cell's and the defect's at charges of +1, 0 and −1. The elements' energies are our DFT code's too, as the chemical potentials are. The structures, the spins, the orbitals that decide which states count and the relaxation that follows a capture are VASP's. So are r²SCAN's own gap and band edges above, and the energy by which the perfect crystal traps a carrier, which therefore compares only roughly with the energies here.", "At a charge of −1, it has 4 O at 1.75 Å, where Ge had 4 O at 1.74 to 1.77 Å. At a charge of 0, with one unpaired electron and 58% of the atoms' spin on one O, it has 4 O at 1.72 to 1.80 Å, where Ge had 4 O at 1.74 to 1.77 Å. At a charge of +1, it has 4 O at 1.71 to 1.87 Å, where Ge had 4 O at 1.74 to 1.77 Å, and one O atom has moved 0.9 Å towards the defect's site, and two O have formed a bond of 1.52 Å.", "These energies put the crystal 27 meV per atom above its competing phases of other formulas, which is within the functional's error, so it is taken as level with them, which narrows the chemical potentials' range or fixes them.", "At a charge of 0 the defect can capture an electron from the conduction-band bottom, which frees 3.93 eV. The atoms then move, by 2.7 amu^½ Å in mass-weighted distance, and give 1.28 eV to phonons, so the emission peaks at 2.65 eV. Of that relaxation, 0.46 eV is the correction for the cell's size, mostly for the ions' polarisation beyond it. The motion and its forces are only those within the cell. By the forces that set off that motion, the phonons' mean energy is 61 meV, and so the Huang–Rhys factor is 21. That makes the band 0.66 eV wide at half its height in the cold, and 0.72 eV at 300 K. The two states' parabolas cross 1.4 eV up, which is the classical barrier to capture without light. Any error in HSE06's gap passes into these energies. Stiff modes rule the phonons' mean energy, so the Huang–Rhys factor is a lower bound. The electron is taken from its band's edge, though by this method it first traps itself in this crystal, by perhaps 0.19 eV, which would lower the zero-phonon line by as much. In our tests in GaN, this method's emission peaks were 0.15 to 0.9 eV too low.", "At a charge of +1, but for the move of the valence-band top to HSE06's, holes are bound hardly more deeply than in the perfect crystal, if at all, and may lie on the host. So that charge isn't counted. Whether a charge more positive than 0 is stable isn't known, since that turns on an energy that this method can't give.", "These numbers aren't settled, and are only for information. With the Fermi level at the valence-band top, the formation energy came out at 1.67 eV at a charge of +1. Counted from the valence-band top, the runs put the level (+1/0) at 0.77 eV.", "O₂ is taken as no richer than at 1000 K and 1 bar, and all else is at 0 K. With the Fermi level less than 1.50 eV below the conduction-band bottom its energy is below zero, so it would form until it had pushed the Fermi level back."]}, "run_times": {"this_property": ["Our DFT code, r²SCAN single point, 5 runs: from 13 s (14 atoms, 60 k-points) to 58 s (70 atoms, 1 k-point) on 4 vCPUs, summing to 3.5 min.", "Our DFT code, HSE06 single point with band energies (14 atoms, 36 k-points, bands at 3 k-points): 48 s on 16 vCPUs (AMD EPYC).", "Our DFT code, r²SCAN single point with band energies (14 atoms, 105 k-points, bands at 4 k-points): 20 s on 4 vCPUs (AMD EPYC).", "Our DFT code, r²SCAN DFPT Γ-point phonons, permittivity and Born charges with their ground state (14 atoms, 60 k-points, further k-points of its own for the field's response): 36 s on 16 vCPUs (AMD EPYC).", "pydefect, finite-size charge corrections, 12 runs: 2 to 3 s each on 4 vCPUs (AMD EPYC), summing to 27 s.", "Its runs, timed or not, include those on the perfect crystal, and any on an element, but not those behind its hull of competing phases."]}}